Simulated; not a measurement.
{"formula": "La8Cu7O19", "space_group": "C2/c", "property": "relaxed structure and formation energy", "method": {"name": "r²SCAN+U (U = 3 eV on Cu)", "program": "dft", "known_error": "On oxides, oxysalts and halides of mono- and divalent Cu in our tests, each left out of the fit of its elements' energies, it missed measured formation enthalpies by 0.02 eV per atom on average. Its competing phases and elements may have used one too. Put on one zero, their energies agreed within 0.13 meV per atom in nine of ten, but about one magnetic run in fifty ended in another state."}, "notes": ["The hull is built from a list of measured and predicted phases of these elements, in the same method. Most of those were relaxed by a learned potential and then loosely by DFT, which in a few left the potential's cell as it was.", "The energies of the metals with a U, and of O₂, F₂ and Cl₂, each have a shift that is fitted to measured formation enthalpies.", "A label such as La1 counts that element's sites, in the structure's order.", "The formation energy is relative to double hcp La, Cu's fitted energy and O₂'s fitted energy.", "Our list of phases has no other structure of this formula, so none was compared.", "Its gap is called direct or indirect in the zone of the magnetic cell, which is twice as large as the crystal's primitive cell and folds its bands.", "In our tests on ten oxides and oxychlorides of divalent Cu, the gap in r²SCAN with a U missed measured ones by 0.4 eV on average, and was from 1.0 too narrow to 0.4 too wide.", "r²SCAN+U can choose the wrong magnetic order, or give one to a crystal that really has none."], "caution": "Some of these results are doubtful; see the notes after them.", "values": {"formation_energy_eV_per_atom": -2.543, "energy_above_hull_meV_per_atom": 27, "band_gap_eV": 1.16, "gap_is_direct": false, "least_direct_gap_eV": 1.26, "density_g_per_cm3": 6.95, "volume_Å3_per_atom": 13.07, "magnetic_order": "antiferromagnetic", "kind_of_order_is_decided_in_this_method": true, "net_moment_μB_per_formula_unit": 0.0, "dimensions_of_bonding": 3, "is_polar": false, "nearest_neighbours_Å": {"Cu–O": 1.88, "La–O": 2.35}, "neighbours": {"La1": "9 O at 2.37 to 3.14 Å and 1 Cu at 3.13 Å", "La2 and La3": "9 O at 2.35 to 2.77 Å", "La4": "9 O at 2.36 to 2.88 Å and 2 Cu at 3.12 and 3.15 Å", "Cu1 and Cu3": "6 O (4 at 1.88 to 1.97 and 2 at 2.42 to 2.45 Å) [CuO₆ octahedron, uneven bonds, angles 86 to 94°]", "Cu2": "4 O at 1.91 to 2.08 Å, 3 Cu (1 at 2.82, 1 at 2.83 and 1 at 3.01 Å) and 1 La at 3.12 Å", "Cu4": "6 O (4 at 1.92 to 2.01 and 2 at 2.57 to 2.65 Å) and 3 Cu (1 at 2.80, 1 at 2.83 and 1 at 2.85 Å)", "O1, O4, O6 and O8": "2 Cu at 1.88 to 1.97 Å (178 to 180° apart) and 4 La at 2.58 to 2.79 Å", "O2": "5 La at 2.36 to 2.93 Å and 1 Cu at 2.42 Å", "O3": "3 Cu (1 at 1.91, 1 at 1.97 and 1 at 2.57 Å, the nearest two 93° apart) and 2 La at 2.43 and 2.55 Å", "O5": "2 Cu at 1.95 and 2.65 Å and 3 La (1 at 2.37, 1 at 2.45 and 1 at 2.56 Å)", "O7 and O9": "5 La (1 at 2.35 to 2.37 and 4 at 2.66 to 2.77 Å) and 1 Cu at 2.44 to 2.45 Å", "O10": "4 Cu at 1.92 to 2.08 Å and 2 La at 2.88 and 3.14 Å"}, "shortest_distances_of_other_pairs_Å": {"La–La": 3.69}, "lowest_mixture_of_other_formulas": [{"formula": "La2CuO4", "space_group": "I4/mmm", "share_of_atoms": 0.824, "formation_energy_eV_per_atom": -2.946, "structure_is_from": "the Materials Project"}, {"formula": "CuO", "space_group": "C2/c", "share_of_atoms": 0.176, "formation_energy_eV_per_atom": -0.813, "structure_is_from": "the Materials Project"}], "energy_above_that_mixture_meV_per_atom": 27}, "structure": {"cell": {"a": 13.82, "b": 3.766, "c": 34.613, "beta": 99.38}, "sites": [["La", "8f", 0.0523, 0.0066, 0.4229], ["La", "8f", 0.0635, 0.0269, 0.6824], ["La", "8f", 0.1819, 0.0206, 0.7884], ["La", "8f", 0.1994, 0.4581, 0.1067], ["Cu", "4e", 0, 0.4765, 0.25], ["Cu", "8f", 0.0873, 0.3773, 0.5228], ["Cu", "8f", 0.1202, 0.48, 0.358], ["Cu", "8f", 0.2344, 0.4948, 0.9692], ["O", "4e", 0, 0.9763, 0.25], ["O", "8f", 0.0455, 0.4482, 0.1281], ["O", "8f", 0.0487, 0.4732, 0.9697], ["O", "8f", 0.0621, 0.4786, 0.3036], ["O", "8f", 0.1129, 0.0622, 0.5678], ["O", "8f", 0.1203, 0.0207, 0.8579], ["O", "8f", 0.1623, 0.4656, 0.2305], ["O", "8f", 0.1785, 0.4934, 0.4138], ["O", "8f", 0.2212, 0.037, 0.6642], ["O", "8f", 0.236, 0.4939, 0.5274]], "relaxed_in": "r²SCAN+U (U = 3 eV on Cu)", "before_relaxation": {"source": "a calculated one from the Materials Project", "space_group": "C2/c", "cell": {"a": 13.962, "b": 3.785, "c": 34.731, "beta": 99.5}, "sites": [["La", "8f", 0.0526, 0.0098, 0.4237], ["La", "8f", 0.0646, 0.0283, 0.682], ["La", "8f", 0.1832, 0.0221, 0.7886], ["La", "8f", 0.1987, 0.4549, 0.1061], ["Cu", "4e", 0, 0.4736, 0.25], ["Cu", "8f", 0.0874, 0.3638, 0.523], ["Cu", "8f", 0.1195, 0.4786, 0.3579], ["Cu", "8f", 0.2309, 0.494, 0.969], ["O", "4e", 0, 0.9728, 0.25], ["O", "8f", 0.0474, 0.4396, 0.1293], ["O", "8f", 0.0506, 0.4757, 0.9696], ["O", "8f", 0.0622, 0.477, 0.3031], ["O", "8f", 0.1117, 0.063, 0.5698], ["O", "8f", 0.1206, 0.0223, 0.8579], ["O", "8f", 0.1627, 0.4522, 0.2303], ["O", "8f", 0.1779, 0.4935, 0.4131], ["O", "8f", 0.2221, 0.0452, 0.6655], ["O", "8f", 0.2335, 0.4957, 0.5285]]}}, "notes_on_the_results": {"notes": ["DFT reaches this structure both by itself and after a learned potential has taken the relaxation's first steps. No distortion of lower symmetry was looked for, except any that an order of spins or orbitals brings, so the crystal may be unstable against one.", "The relaxed crystal is itself among the listed phases, one from the Materials Project, and the Materials Project or the COD lists a sample in its space group.", "Occupations of the d shells' natural orbitals, out of 1 for each spin, with U = 3 eV on Cu: Cu1, majority 1.00, 0.99 × 2, 0.98, 0.97 and minority 1.00, 0.99 × 2, 0.98, 0.41; Cu2, majority 1.00 × 2, 0.99 × 2, 0.98 and minority 1.00 × 2, 0.99, 0.98, 0.40; Cu3, majority 1.00, 0.99 × 2, 0.98, 0.97 and minority 1.00, 0.99 × 2, 0.98, 0.41; Cu4, majority 1.00 × 2, 0.99 × 2, 0.98 and minority 1.00 × 2, 0.99, 0.98, 0.39.", "The electrons with a U may settle in several states, and this is the lowest that a search found in this cell."]}, "run_times": {"relaxation_and_ground_state": ["The learned potential PET-MAD, first guess at the structure, which DFT may not use (68 atoms): 20 s on 4 vCPUs (AMD EPYC).", "r²SCAN+U single point, 80 runs: from 33 s (68 atoms, 40 k-points, light settings) to 16 min (68 atoms, 40 k-points, spin-polarised, light settings) on 16 vCPUs (AMD EPYC), summing to 3.9 h.", "r²SCAN+U search for the lowest filling of the orbitals, 3 runs (spin-polarised, light settings): from 3.7 min to 16 min (both of those: 68 atoms, 12 k-points) on 16 vCPUs (AMD EPYC), summing to 24 min.", "r²SCAN+U relaxation, 4 runs (spin-polarised): from 2.2 min (68 atoms, 27 k-points, 6 steps) to 12 min (136 atoms, 16 k-points, 7 steps) on 16 vCPUs (AMD EPYC), summing to 28 min.", "r²SCAN+U single point with band energies, 3 runs (136 atoms, 30 k-points, spin-polarised): from 9.8 min (bands at 38 k-points) to 12 min (bands at 44 k-points) on 16 vCPUs (AMD EPYC), summing to 32 min.", "Together these used 85 vCPU-hours."]}}